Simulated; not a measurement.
{"formula": "Be2Sn2As3P", "space_group": "C2", "property": "point defect", "of": {"defect": "C on P's site"}, "method": {"name": "HSE06 supercell at one k-point, with the atoms held where r²SCAN left them after a search in PBEsol, and corrected for its size", "program": "VASP 6.6.1, with our DFT code for the band gap and the permittivities, and pydefect 0.10.1 for the correction"}, "notes": ["Charges from +1 to −1 were calculated, in a supercell of 48 atoms whose images lie 10.4 Å apart. There, at one mean-value k-point, away from Γ, VASP relaxed ten defect structures with PBEsol, and then, with r²SCAN, the best at each charge that the defect held. A relaxation stops, often at its first step in the second functional, once it is predicted to gain under 4 meV more in the first or 8 meV in the second, and that gain is counted. One that runs out of steps may have up to 50 meV left. The size correction (after Kumagai and Oba) uses a static permittivity of 12.8 to 13.1 by axis.", "Only the nearest neighbours are listed, so longer bonds may be left out.", "A shallow level's depth isn't the hybrid's own, since the model takes its mass and permittivity from the study in r²SCAN."], "caution": "Some of these results are doubtful; see the notes after them.", "values": {"host_band_gap_eV": 1.36, "stable_charges": [0, -1], "transition_levels": [{"charges": "0/-1", "above_valence_band_eV": 0.03, "below_conduction_band_eV": 1.33, "kind": "shallow acceptor"}]}, "structure": {"cell": {"a": 12.473, "b": 5.562, "c": 5.561, "beta": 116.28}, "sites": [["Be", "4c", 0.1214, 0, 0.3804], ["Sn", "4c", 0.1241, 0.4876, 0.87], ["As", "2a", 0, 0.7955, 0], ["As", "4c", 0.2499, 0.7439, 0.6952], ["P", "2b", 0, 0.1954, 0.5]], "relaxed_in": "r²SCAN", "starting_structure": "a calculated one from the Open Quantum Materials Database"}, "ground_state": {"method": "r²SCAN", "program": "our DFT code", "energy_above_hull_meV_per_atom": 3, "magnetic_order": "none"}, "notes_on_the_results": {"notes": ["VASP then ran HSE06 on two of the defect's structures and on the perfect cell, with the atoms held. Those are the states that were stable in r²SCAN or might become so, and the hybrid hasn't tested any other charge. The valence-band top is the perfect cell's highest level, moved by r²SCAN's step from its k-point to the true top, and the gap of 1.4 eV is HSE06's by our DFT code. These values leave out spin–orbit coupling, which narrows the ground state's gap by 0.09 eV.", "As the Fermi level rises through the gap, the defect's charge goes from 0 to −1. (0/−1) is shallow: no deeper state of its hole was found, and a hydrogen-like model with a calculated band mass of 0.34 free-electron masses binds it by roughly 0.028 eV. No positive state was found to be stable in the gap.", "Counting from the valence-band top, the study from r²SCAN's energies, in the same gap, has (0/−1) shallow, about 0.028 eV from the valence-band top by a hydrogen-like model.", "At a charge of −1, it has 2 Be at 1.82 Å and 2 Sn at 2.20 Å, where P had 2 Be at 2.19 Å and 2 Sn at 2.54 Å.", "In HSE06 some of the charge is in a band at a charge of 0, so that state is left out.", "These further numbers aren't settled. A state at a charge of 0 isn't counted, since some of the charge is in a band. If it is counted, then by HSE06's own states, at 0 and −1, (0/−1) lies 0.03 eV inside the valence band. The energy of so spread a hole depends on the cell. At its one k-point, the perfect crystal's highest filled level lies 0.36 eV below the valence-band top, and the hole gains up to 0.13 eV by exchange with itself.", "The remaining notes are on the crystal's structure and ground state.", "At its size, the gap in r²SCAN is typically 20 to 40% too narrow, by our tests, and can be under half the real one."], "on_the_method": {"known_error": "Only two deep acceptors' levels were checked, which were 0.06 and 0.13 eV deeper than measured."}}, "run_times": {"this_property": ["Our DFT code, r²SCAN single point (8 atoms, 48 k-points): 5 s on 4 vCPUs (AMD EPYC 9R45).", "Our DFT code, HSE06 single point with band energies (8 atoms, 5×5×5 k-mesh, bands at 3 k-points): 2.9 min on 16 vCPUs (AMD EPYC).", "Our DFT code, r²SCAN single point with band energies (8 atoms, 135 k-points, bands at 4 k-points): 10 s on 4 vCPUs (Intel Xeon 6975P-C).", "Our DFT code, r²SCAN DFPT Γ-point phonons, permittivity and Born charges with their ground state (8 atoms, 128 k-points, 432-point k-mesh for the density and further k-points of its own for the field's response): 55 s on 16 vCPUs (AMD EPYC).", "pydefect, finite-size charge corrections, 10 runs: 2 to 3 s each on 4 vCPUs (AMD EPYC), summing to 23 s.", "Its runs, timed or not, include those on the perfect crystal, and the semilocal search for the defect's structures."]}}